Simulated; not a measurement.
{"formula": "C19H14O2S3", "space_group": "P-1", "property": "spin–orbit splittings at the band edges", "method": {"name": "r²SCAN with spin–orbit coupling", "program": "dft", "known_error": "In our tests on 11 semiconductors with no atom heavier than tellurium, r²SCAN's split-off energies were typically 5% under the measured ones (in Carrier and Wei, arXiv:cond-mat/0403409), while its gaps are usually too narrow, and its spin splittings have had only one test against measurement (Sakano et al., arXiv:1205.3005)."}, "notes": ["The bands, and so the gap, were made self-consistent with spin–orbit coupling, with no atom moved.", "The crystal has an inversion, which with time reversal keeps every level twofold, so no band's spins are split.", "Coordinates of k are in the reciprocal axes of the conventional cell.", "The remaining notes are on the crystal's structure and ground state.", "In a crystal of molecules, the gap in r²SCAN+rVV10 was typically 35 to 45% narrower than by G₀W₀ in our tests."], "caution": "The crystal's structure or ground state is in some doubt; see the notes after the results.", "structure": {"cell": {"a": 7.458, "b": 11.786, "c": 11.241, "alpha": 60.11, "beta": 88.24, "gamma": 73.93}, "sites": [["C", "2i", -0.019, 0.2833, 0.2175], ["C", "2i", 0.0289, 0.761, 0.3192], ["C", "2i", 0.0054, 0.2892, 0.0916], ["C", "2i", 0.106, 0.1049, 0.7791], ["C", "2i", 0.0958, 0.3287, 0.2679], ["C", "2i", 0.1226, 0.6644, 0.2833], ["C", "2i", 0.158, 0.0693, 0.9146], ["C", "2i", 0.1443, 0.3404, 0.0155], ["C", "2i", 0.1887, 0.0122, 0.7352], ["C", "2i", 0.2316, 0.538, 0.391], ["C", "2i", 0.2328, 0.3826, 0.1905], ["C", "2i", 0.2568, 0.3884, 0.0638], ["C", "2i", 0.288, 0.9442, 1.0044], ["C", "2i", 0.3197, 0.8871, 0.8254], ["C", "2i", 0.3294, 0.4245, 0.3783], ["C", "2i", 0.3358, 0.96, 0.3422], ["C", "2i", 0.3434, 0.4432, 0.2361], ["C", "2i", 0.3691, 0.8523, 0.9605], ["C", "2i", 0.4189, 0.3024, 0.4965], ["H", "2i", 0.0864, 0.7455, 0.9473], ["H", "2i", 0.1277, 0.7557, 0.7237], ["H", "2i", 0.0967, 0.1391, 0.9511], ["H", "2i", 0.077, 0.324, 0.3661], ["H", "2i", 0.112, 0.6824, 0.1794], ["H", "2i", 0.1497, 0.0404, 0.6297], ["H", "2i", 0.1618, 0.3458, 0.9168], ["H", "2i", 0.2274, 0.9196, 0.3298], ["H", "2i", 0.2707, 0.0556, 0.341], ["H", "2i", 0.3256, 0.9173, 0.1094], ["H", "2i", 0.362, 0.4321, 0.0044], ["H", "2i", 0.3838, 0.8161, 0.7905], ["H", "2i", 0.4262, 0.9795, 0.2605], ["H", "2i", 0.468, 0.7535, 0.0316], ["O", "2i", 0.0603, 0.7289, 0.445], ["O", "2i", 0.4403, 0.512, 0.1615], ["S", "2i", 0.2434, 0.5168, 0.5556], ["S", "2i", 0.4144, 0.305, 0.6472], ["S", "2i", 0.4724, 0.8451, 0.5097]], "relaxed_in": "r²SCAN+rVV10", "starting_structure": "a measured one from the Crystallography Open Database"}, "values": {"r²SCAN_gap_without_the_coupling_eV": 2.11, "r²SCAN_gap_with_the_coupling_eV": 2.11, "valence_top_at": "near k = (0.44, 0.71, 0.25)", "conduction_bottom_at": "zone-boundary point k = (0.5, 0, 0)", "valence_spin_splitting_meV": 0, "valence_spin_splitting_coefficient_α_eV_Å": 0, "conduction_spin_splitting_meV": 0, "conduction_spin_splitting_coefficient_α_eV_Å": 0}, "ground_state": {"method": "r²SCAN+rVV10", "program": "dft", "energy_above_hull_meV_per_atom": 200, "magnetic_order": "none"}, "notes_on_the_results": {"notes": ["Without the coupling, neither edge is a threefold level that lies clear of the other bands, so no split-off energy is given.", "The remaining notes are on the crystal's structure and ground state.", "Its volume ends 6% smaller and its cell's a ends 7% shorter than in the measured structure from which it began. The calculation leaves out thermal and zero-point expansion."]}, "run_times": {"this_property": ["r²SCAN single point, 2 runs (76 atoms): 13 s (12 k-points) and 47 s (60 k-points) on 16 vCPUs (Intel Xeon).", "r²SCAN single point with band energies, 3 runs (76 atoms, 12 k-points): from 28 s (bands at 30 k-points) to 94 s (bands at 66 k-points) on 16 vCPUs (Intel Xeon), summing to 3.4 min.", "r²SCAN+SOC single point with band energies (76 atoms, 12 k-points, with a search for the band edges over many further k-points): 88 s on 16 vCPUs (Intel Xeon).", "Together these used 93 vCPU-minutes."]}}